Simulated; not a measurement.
{"formula": "B4C", "space_group": "R-3m", "property": "the elastic constants, and the bulk, shear and Young's moduli", "method": {"name": "small strains, starting from the crystal as relaxed in optB86b-vdW", "program": "VASP 6.6.1", "run_in": "optB86b-vdW", "as_run": ["VASP strained the relaxed crystal, in optB86b-vdW."], "in_general": "The cell is strained slightly along each independent direction, its atoms are relaxed, and the elastic constants are read from the stresses, in the ground state's own method and magnetic order. The moduli are Hill's means for a dense polycrystal at 0 K. They say how a perfect crystal gives at first, and nothing of when it yields or breaks. Our DFT code, VASP or ABINIT gives the forces and stresses, and our own scripts fit the constants to them. Outside our DFT code they also relax the atoms, and they correct VASP's stress for its cutoff.", "caveats": ["This is the ideal B₁₂(CCC) structure that was first published. Real boron carbide has mostly B₁₁C icosahedra and C–B–C chains, and a model of that is calculated apart."]}, "notes": ["VASP strained the relaxed crystal, in optB86b-vdW."], "values": {"bulk_modulus_in_GPa": 227, "shear_modulus_in_GPa": 174, "Young's_modulus_in_GPa": 416}, "structure": {"cell": {"a": 5.642, "c": 12.108}, "sites": [["B", "18h", 0.1081, 0.8919, 0.3859], ["B", "18h", 0.1657, 0.8343, 0.1406], ["C", "3a", 0, 0, 0], ["C", "6c", 0, 0, 0.1102]], "relaxed_in": "optB86b-vdW", "starting_structure": "a calculated one from the Materials Project"}, "notes_on_the_results": {"notes": ["Elastic constants in GPa (atoms relaxed under strains of about 1%, x along a and y in the plane of a and b): C₁₁ = 496, C₁₂ = 116, C₁₃ = 74.8, C₃₃ = 518, C₄₄ = 142, C₁₄ = 17.8.", "A polycrystal, by Hill's mean: bulk modulus 227 GPa, shear modulus 174 GPa, Young's modulus 416 GPa, Poisson's ratio 0.19."]}, "run_times": {"this_calculation": ["The learned potential PET-OMat, finite-difference Hessian to precondition DFT's relaxation, 5 runs (15 atoms): 12 to 13 s each on 4 vCPUs (AMD EPYC), summing to 64 s.", "VASP, optB86b-vdW relaxation in a fixed cell for the elastic constants, 5 runs (15 atoms, 175 k-points): from 43 s (2 steps) to 2.4 min (3 steps) on 32 vCPUs, summing to 7.7 min.", "Together these used 4.2 vCPU-hours."]}}